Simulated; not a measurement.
{"formula": "La3Cu3Bi4", "space_group": "I-43d", "property": "point defect", "of": {"defect": "Er on La's site"}, "method": {"name": "r²SCAN+rVV10 supercell at one k-point, searched from several starting structures in PBEsol, corrected for its size, and set against HSE06's band edges, with the 4f electrons of Er held in the core, as many as Er³⁺ has", "program": "VASP 6.6.1, with our DFT code for the band edges and the permittivity, and pydefect 0.10.1 for the correction", "known_error": "This sort of defect wasn't checked systematically, but donors' levels deeper than 0.1 eV were 0.4 eV from measured ones on average, and anion vacancies' 0.6 eV; any level at which the 4f shell of Er gains or loses an electron is missing, and so is any charge that needs one; formation energies were 0.5 eV off for Schottky and Frenkel pairs, nearly all in halides, and a like calculation of neutral oxygen vacancies was 0.8 eV off."}, "notes": ["Charges from +2 to −2 were calculated, in a supercell of 60 atoms whose images lie 10.0 Å apart. There, at one mean-value k-point, away from Γ, VASP relaxed 13 defect structures with PBEsol, and then, with r²SCAN+rVV10, the best at each charge that the defect held. A relaxation stops, often at its first step in the second functional, once it is predicted to gain under 4 meV more in the first or 8 meV in the second, and that gain is counted. One that runs out of steps may have up to 50 meV left. The size correction (after Kumagai and Oba) uses a static permittivity of 28, from our DFT code's perturbation theory with r²SCAN. That functional gives this crystal a direct gap of only 0.49 eV, so the permittivity is a rough one, from a coarse k-mesh that avoids the points of high symmetry.", "An electron that might trap itself beside it wasn't sought. Only the nearest neighbours are listed, so longer bonds may be left out.", "The remaining notes are on the crystal's structure and ground state.", "The ground state's band edges weren't searched for again with spin–orbit coupling, so its gap with that may be too wide. The ground state's two gaps alone don't show whether spin–orbit coupling has inverted the bands.", "With spin–orbit coupling a gap in r²SCAN+rVV10 is usually too narrow, unless the bands are inverted, so it needn't be nearer the real one than the gap without."], "caution": "Some of these results are doubtful; see the notes after them.", "structure": {"cell": {"a": 10.024}, "sites": [["La", "12a", 0.375, 0, 0.25], ["Cu", "12b", 0.875, 0, 0.25], ["Bi", "16c", 0.0805, 0.0805, 0.0805]], "relaxed_in": "r²SCAN+rVV10", "starting_structure": "a calculated one from the Materials Project"}, "values": {"host_band_gap_eV": 0.54, "stable_charges": [0], "transition_levels": [], "formation_energy_with_fermi_level_at_valence_band_top_eV": {"0": 0.31}, "formation_energy_with_fermi_level_in_mid_gap_eV": 0.31, "growth_for_these_energies": {"favours_the_defect": "most", "chemical_potentials_from_elements_at_0_K_eV": {"Er": -2.09, "La": -2.56}, "in_equilibrium_with": ["the phases into which the crystal would decompose, in its place", "solid LaBi from the Materials Project", "solid ErBi from the Materials Project"]}}, "ground_state": {"method": "r²SCAN+rVV10", "program": "our DFT code", "energy_above_hull_meV_per_atom": 8, "magnetic_order": "none"}, "notes_on_the_results": {"notes": ["Aligned by the mean electrostatic potential, HSE06's valence-band top lies 0.10 eV below r²SCAN+rVV10's, and its conduction-band bottom level with r²SCAN+rVV10's, whose gap is 0.43 eV with the supercell's settings. These values leave out spin–orbit coupling, which narrows the ground state's gap by 0.21 eV. Unless it is said below, a deep level stays put while those edges move, so its depth changes by that edge's shift.", "The defect is neutral at every Fermi level, with no level in the gap.", "At a charge of 0, it has 4 Cu at 2.96 to 3.02 Å and 8 Bi at 3.40 to 3.50 Å, where La had 4 Cu at 3.07 Å and 8 Bi at 3.44 to 3.50 Å.", "These energies put the crystal 8 meV per atom above its competing phases of other formulas, which is within the functional's error, so it is taken as level with them, which narrows the chemical potentials' range or fixes them.", "The 4f electrons of Er are held in the core, so any band edge, level or trapping that they would bring is left out. Much of the conduction-band bottom lies on La, whose 4f levels r²SCAN+rVV10 misplaces, so the defect's levels are less sure than usual.", "The remaining notes are on the crystal's structure and ground state.", "In r²SCAN+rVV10, a gap as narrow as this crystal's is often half the real one, or less."]}, "run_times": {"this_property": ["Our DFT code, r²SCAN single point, 2 runs (20 atoms): 20 s (3×3×3 k-mesh) and 39 s (5×5×5 k-mesh) on 4 vCPUs (AMD EPYC).", "Our DFT code, r²SCAN single point with band energies (20 atoms, 4×4×4 k-mesh, bands at 20 k-points): 22 s on 16 vCPUs (AMD EPYC).", "Our DFT code, r²SCAN single point with band energies, 2 runs (20 atoms): 52 s (4×4×4 k-mesh, bands at 9 k-points) and 57 s (32 k-points, bands at 4 k-points) on 4 vCPUs.", "Our DFT code, HSE06 single point with band energies (20 atoms, 3×3×3 k-mesh, bands at 1 k-point): 3.3 min on 16 vCPUs (AMD EPYC).", "Our DFT code, r²SCAN DFPT permittivity and Born charges with their ground state (20 atoms, 3×3×3 k-mesh): 76 s on one H100 GPU.", "Our DFT code, r²SCAN DFPT Γ-point phonons with their ground state (20 atoms, 3×3×3 k-mesh): 2.3 min on one H100 GPU.", "pydefect, finite-size charge corrections, 11 runs: 2 to 3 s each on 4 vCPUs (AMD EPYC), summing to 26 s.", "Its runs, timed or not, include those on the perfect crystal, and any on an element, but not those behind its hull of competing phases."]}}